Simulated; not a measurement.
{"formula": "TaC", "space_group": "Fm-3m", "property": "relaxed structure and ground state", "method": {"name": "SCAN", "program": "VASP 6.6.1", "in_general": "The crystal is relaxed with density functional theory in VASP, a plane-wave PAW code, using SCAN, a meta-GGA functional, with spin. DFT starts from a learned potential's guess (PET-MAD or PET-OMat) where that lies near the starting structure, and from the starting structure too where the guess goes far. A few collinear magnetic orders are tried wherever a moment survives, and the relaxation keeps the starting symmetry unless such an order lowers it. All this is at 0 K, for perfectly ordered crystals, without zero-point energy, spin–orbit coupling, a Hubbard U or long-range dispersion forces. VASP gives the energies, forces and stresses, and our own optimiser moves the atoms and the cell, with the stress corrected for the finite cutoff."}, "structure": {"cell": {"a": 4.443}, "sites": [["Ta", "4a", 0, 0, 0], ["C", "4b", 0.5, 0.5, 0.5]], "relaxed_in": "SCAN", "starting_structure": "a measured one from the Crystallography Open Database", "before_relaxation": {"space_group": "Fm-3m", "cell": {"a": 4.454}, "sites": [["Ta", "4a", 0, 0, 0], ["C", "4b", 0.5, 0.5, 0.5]]}}, "values": {"volume_Å3_per_atom": 10.96, "density_g_per_cm3": 14.61, "formation_energy_eV_per_atom": -0.584, "band_gap_eV": 0.0, "magnetic_order": "none"}, "measured": ["Measured at an unlisted temperature: a = 4.454 Å (Wyckoff, Crystal Structures, volume 1, 1963; COD 9008731). The relaxed volume is 0.7% smaller."], "notes_on_the_results": {"notes": ["Relaxed TaC: space group Fm-3m, 2 atoms in the primitive cell, 10.96 Å³ per atom, 14.61 g/cm³", "Neighbours: Ta has 6 C at 2.22 Å and 12 Ta at 3.14 Å [TaC₆ octahedron]. C has 6 Ta at 2.22 Å.", "Formation energy: −0.584 eV per atom, from bcc Ta (space group Im-3m) and graphite (space group P6_3/mmc).", "Magnetism: no moments. No lower state came from starting with parallel spins.", "Band gap (SCAN): none, so it is a metal. The density of states at the Fermi level, averaged over about 0.1 eV, is 0.30 per eV per atom."]}, "run_times": {"this_calculation": ["VASP, SCAN single point, 3 runs (2 atoms, light settings): from 22 s (12×12×12 k-mesh) to 61 s (12×12×12 k-mesh, spin-polarised) on 4 vCPUs, summing to 2.0 min.", "The learned potential PET-OMat, finite-difference Hessian to precondition DFT's relaxation, 2 runs (2 atoms): 8 to 10 s each on 4 vCPUs (Intel Xeon).", "VASP, SCAN relaxation, 2 runs (2 atoms, 3 steps): 90 s (13×13×13 k-mesh) and 1.7 min (17×17×17 k-mesh) on 4 vCPUs.", "VASP, SCAN single point with band energies (2 atoms, 2,000 k-points, bands at 177 k-points): 70 s on 4 vCPUs (AMD EPYC).", "Together these used 27 vCPU-minutes."]}}